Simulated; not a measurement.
{"formula": "LiCuP3O9", "space_group": "P-1", "property": "Bader charges", "method": {"name": "r²SCAN+U (U = 3 eV on Cu), with Bader's analysis of the density", "program": "our DFT code", "known_error": "In our tests on over 100 crystals, our DFT code's and VASP's mean charges of an element differed by 0.01 e in the median, and by about 0.3 e at most, in perchlorates, where our DFT code's match a calculation with all the electrons."}, "notes": ["Sites are numbered by element in the order of the structure's list, and are given only where an element's atoms differ by 0.05 e or more.", "A Bader charge is not an oxidation state: in a salt it's usually smaller, and in an alloy it also counts how the atoms share the space.", "Our own script averages the atoms' charges, and gives any maximum of the density on a bond between two like atoms of a non-metal or metalloid to those atoms.", "The remaining notes are on the crystal's structure and ground state.", "A real form can lie above another if it is made at high pressure or temperature. DFT can also misrank two forms, as r²SCAN puts rutile above anatase, and hcp Co above bcc.", "In our tests on ten oxides and oxychlorides of divalent Cu, the gap in r²SCAN with a U missed measured ones by 0.4 eV on average, and was from 1.0 too narrow to 0.4 too wide.", "r²SCAN+U can choose the wrong magnetic order, or give one to a crystal that really has none."], "caution": "The crystal's structure or ground state is in some doubt; see the notes after the results.", "structure": {"cell": {"a": 9.385, "b": 9.445, "c": 9.493, "alpha": 106.59, "beta": 106.33, "gamma": 111.8}, "sites": [["Li", "2i", 0.1398, 0.3393, 0.1824], ["Li", "2i", 0.1522, 0.5679, 1.0019], ["Cu", "2i", 0.2416, 0.7312, 0.7834], ["Cu", "2i", 0.3987, 0.2072, 0.2846], ["P", "2i", 0.017, 0.6466, 0.3992], ["P", "2i", 0.0777, 0.835, 0.2045], ["P", "2i", 0.1842, 0.0697, 0.9103], ["P", "2i", 0.3123, 0.4164, 0.5769], ["P", "2i", 0.4522, 0.7153, 0.3451], ["P", "2i", 0.4912, 0.104, 0.8526], ["O", "2i", 0.0062, 0.6747, 0.0554], ["O", "2i", 0.0579, 0.5167, 0.7511], ["O", "2i", 0.0658, 0.1129, 0.7928], ["O", "2i", 0.1115, 0.8007, 0.3633], ["O", "2i", 0.1089, 0.8841, 0.8569], ["O", "2i", 0.1317, 0.3226, 0.5777], ["O", "2i", 0.1381, 0.67, 0.5532], ["O", "2i", 0.2364, 0.9819, 0.2404], ["O", "2i", 0.2346, 0.186, 0.0832], ["O", "2i", 0.2887, 0.5748, 0.2058], ["O", "2i", 0.2909, 0.3722, 0.4062], ["O", "2i", 0.3448, 0.1412, 0.8717], ["O", "2i", 0.342, 0.7569, 0.007], ["O", "2i", 0.3938, 0.3199, 0.6538], ["O", "2i", 0.4056, 0.5988, 0.7], ["O", "2i", 0.4585, 0.7704, 0.5104], ["O", "2i", 0.4488, 0.9267, 0.8256], ["O", "2i", 0.4877, 0.121, 0.6912]], "relaxed_in": "r²SCAN+U (U = 3 eV on Cu)", "starting_structure": "a measured one from the Crystallography Open Database"}, "values": {"mean_charges_e": {"Li": 0.92, "Cu": 1.39, "P": 3.89, "O": -1.55}, "charges_of_unlike_sites_e": {"O1": -1.59, "O2": -1.52, "O3": -1.6, "O4": -1.6, "O5": -1.54, "O6": -1.61, "O7": -1.51, "O8": -1.51, "O9": -1.52, "O10": -1.58, "O11": -1.56, "O12": -1.61, "O13": -1.52, "O14": -1.61, "O15": -1.49, "O16": -1.48, "O17": -1.5, "O18": -1.59}, "mean_basin_volumes_Å3": {"Li": 3.3, "Cu": 9.2, "P": 2.8, "O": 15.6}}, "ground_state": {"method": "r²SCAN+U", "program": "our DFT code", "energy_above_hull_meV_per_atom": 11, "magnetic_order": "ferromagnetic", "kind_of_order_is_decided_in_this_method": false}, "notes_on_the_results": {"notes": ["The basins leave out 4% of the cell, where the density is under 0.001 electrons per bohr³.", "The remaining notes are on the crystal's structure and ground state.", "The crystal lies 11 meV per atom above another structure of this formula, a measured one (COD 2107407) in space group P2_12_12_1.", "The magnetic order is undecided, since the lowest states are too close to rank with confidence.", "The gap depends on the order: in r²SCAN+U and on the same k-points, another state, with opposed spins and no net moment, has a gap that is 0.08 eV wider."]}, "run_times": {"this_property": ["Our DFT code, r²SCAN+U single point with Bader charges (56 atoms, 4×4×4 k-mesh, spin-polarised): 3.2 min on 16 vCPUs (AMD EPYC)."]}}